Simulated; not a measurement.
{"formula": "Rb2UPuSe4", "space_group": "P2/m", "property": "electric field gradients and quadrupole couplings", "method": {"name": "r²SCAN+rVV10", "program": "dft", "known_error": "These runs use the DFT code's usual PAW data, as the ground state did."}, "notes": ["The gradients are for atoms at rest. Vzz is the tensor's principal value of largest size. A coupling is the size of eQVzz/h, for the isotope's tabulated quadrupole moment Q (Stone, IAEA, INDC(NDS)-0833, 2021). A site's number counts its element's sites in the structure's order.", "Spin–orbit coupling is left out, which can move the gradients at and beside U and Pu. In our tests it moved some heavy elements' by next to nothing, and Bi's in Bi₂Se₃ by over half.", "The gradients are those of the magnetic state, whose order, uneven filling of the orbitals or slight distortion can give a site a gradient or an asymmetry that the structure's symmetry forbids. Where it makes a site's atoms differ, the largest is given. An NQR line leaves out the hyperfine field of that order, which would split it.", "The remaining notes are on the crystal's structure and ground state.", "A partly filled 5f shell has several states in r²SCAN, and a calculation can end in one that is up to 0.1 eV per atom above the lowest, with another gap and another ranking of the magnetic orders.", "The ground state's moments on uranium and plutonium are the spins alone, without the orbital moments that spin–orbit coupling brings. The real moments on uranium and plutonium, and their order, may be quite different, or they may vanish.", "r²SCAN puts the filled 5f levels of uranium and plutonium too high and the empty ones too low, which can close a gap, and then makes its magnetic order unreliable.", "r²SCAN+rVV10 can give a metal moments that are too large, or that the real one lacks, and can choose the wrong order."], "caution": "Some of these results are doubtful; see the notes after them.", "values": {"sites": {"Rb1": {"Vzz_1e21_V_per_m2": -4.65, "asymmetry": 0.04, "Vzz_axis": "at 46° to its shortest bond (to Se)", "isotope": "87Rb", "quadrupole_coupling_size_MHz": 15.0, "highest_NQR_line_MHz": 7.5}, "Rb2": {"Vzz_1e21_V_per_m2": -4.52, "asymmetry": 0.02, "Vzz_axis": "at 47° to its shortest bond (to Se)", "isotope": "87Rb", "quadrupole_coupling_size_MHz": 14.6, "highest_NQR_line_MHz": 7.3}, "U": {"Vzz_1e21_V_per_m2": null}, "Pu": {"Vzz_1e21_V_per_m2": null}, "Se1": {"Vzz_1e21_V_per_m2": -0.72, "asymmetry": 0.64}, "Se2": {"Vzz_1e21_V_per_m2": 1.01, "asymmetry": 0.83}}}, "structure": {"cell": {"a": 7.507, "b": 4.312, "c": 8.263, "beta": 107.63}, "sites": [["Rb", "1a", 0, 0, 0], ["Rb", "1e", 0.5, 0.5, 0], ["U", "1f", 0, 0.5, 0.5], ["Pu", "1g", 0.5, 0, 0.5], ["Se", "2m", 0.2312, 0, 0.7006], ["Se", "2n", 0.2652, 0.5, 0.2993]], "relaxed_in": "r²SCAN+rVV10", "starting_structure": "a calculated one from the Alexandria database"}, "ground_state": {"method": "r²SCAN+rVV10", "program": "dft", "energy_above_hull_meV_per_atom": 0, "magnetic_order": "ferromagnetic"}, "notes_on_the_results": {"notes": ["In 10²¹ V/m², Vzz comes out as +9.87 (asymmetry 0.46) at U and +10.7 (asymmetry 0.57) at Pu. That isn't given as a value, since the f shell may be partly filled, and this calculation can't be relied on for which of its orbitals are filled.", "At Se1 and Se2, a coarser mesh of k-points may change the gradient by up to a quarter, or by 0.04 × 10²¹ V/m² where it is small.", "Where the asymmetry is near 1, Vzz's sign and axis say little."]}, "run_times": {"this_property": ["r²SCAN+rVV10 single point with electric field gradients, with its SCF unconverged, 3 runs (8 atoms, 1,540 k-points, spin-polarised): 8.7 to 16 min each on 16 vCPUs (Intel Xeon), summing to 35 min.", "r²SCAN+rVV10 search for the lowest filling of the orbitals with electric field gradients (8 atoms, 1,540 k-points, spin-polarised): 18 min on 16 vCPUs (Intel Xeon).", "r²SCAN+rVV10 single point with electric field gradients on a coarser k-mesh as a check, with its SCF unconverged, 3 runs (8 atoms, 756 k-points, spin-polarised): 5.8 to 8.4 min each on 16 vCPUs (Intel Xeon), summing to 21 min.", "r²SCAN+rVV10 search for the lowest filling of the orbitals with electric field gradients on a coarser k-mesh as a check (8 atoms, 756 k-points, spin-polarised): 17 min on 16 vCPUs (Intel Xeon).", "Together these used 24 vCPU-hours."]}}